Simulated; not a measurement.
{"formula": "Y2Ge2O7", "space_group": "P4_32_12", "property": "quasiparticle band gap", "method": {"name": "G₀W₀ from r²SCAN, without phonons or spin–orbit coupling, but for the values that name the coupling", "program": "dft", "known_error": "In our tests on 25 oxides such as SnO₂, CaO and LaAlO₃, G₀W₀ from r²SCAN missed 12 measured band gaps by 0.4 eV on average, either way, and lay 0.3 above 13 edges of absorption."}, "notes": ["For the gap with spin–orbit coupling, each band edge is moved as the coupling moves it in r²SCAN.", "Excitons absorb light below this gap: by some tens of meV in a covalent semiconductor, by up to several tenths of an eV in an oxide, and by 1 to 4 eV where molecular ions or separate groups, such as NO₂⁻ or VO₄³⁻, hold them.", "The DFT code gives the quasiparticle levels, and our own scripts extrapolate them in plane waves and k-points and interpolate them onto a denser mesh of k-points.", "Coordinates of k are in the reciprocal axes of the conventional cell.", "The remaining notes are on the crystal's structure and ground state.", "A real form can lie above another if it is made at high pressure or temperature. DFT can also misrank two forms, as r²SCAN puts rutile above anatase, and hcp Co above bcc."], "caution": "Some of these results are doubtful; see the notes after them.", "structure": {"cell": {"a": 6.814, "c": 12.411}, "sites": [["Y", "8b", 0.1243, 0.3527, 0.385], ["Ge", "8b", 0.0993, 0.1527, 0.8696], ["O", "4a", 0.196, 0.196, 0], ["O", "8b", 0.0313, 0.077, 0.6264], ["O", "8b", 0.0627, 0.6619, 0.3214], ["O", "8b", 0.143, 0.3151, 0.205]], "relaxed_in": "r²SCAN", "starting_structure": "a measured one from the Crystallography Open Database"}, "values": {"band_gap_eV": 6.71, "gap_type": "direct, or nearly so", "valence_top_at": "Γ", "conduction_bottom_at": "Γ", "least_direct_gap_eV": 6.71, "numerical_error_eV": 0.07, "quasiparticle_weight_at_valence_top": 0.78, "quasiparticle_weight_at_conduction_bottom": 0.84, "gap_between_the_same_states_in_r²SCAN_eV": 4.69, "gap_between_the_same_states_with_bare_exchange_eV": 14.6, "band_gap_with_spin_orbit_eV": 6.7, "least_direct_gap_with_spin_orbit_eV": 6.7}, "ground_state": {"method": "r²SCAN", "program": "dft", "energy_above_hull_meV_per_atom": 8, "band_gap_eV": 4.69, "magnetic_order": "none"}, "notes_on_the_results": {"notes": ["Those differ slightly, which adds to the error of any difference between the runs, and can by itself fail a check.", "Other k-points, in another valley or along a flat band, lie so near an edge in energy that whether the gap is direct is too close to tell. Taken at face value, the valence band is 0.04 eV lower at a point near k = (0.2, 0.2, 0) than at Γ.", "On 8 k-points, with the screening and the empty bands cut off at 100 eV, G₀W₀'s gap is an unconverged 6.37 eV. Extrapolating the mesh, from 4 and 8 points, changes that by 0.00 eV. Extrapolating the basis, by runs with harder PAW files and cutoffs of up to 260 eV on a coarser mesh, and by a remainder that is fitted to higher cutoffs in small cells, changes it by +0.34 eV. The numerical error is about ±0.07 eV, mostly from the basis.", "Spin–orbit coupling changes r²SCAN's gap by under 0.02 eV.", "The remaining notes are on the crystal's structure and ground state.", "The crystal lies 8 meV per atom above another structure of this formula, one from the Materials Project in space group Fd-3m."]}, "run_times": {"this_property": ["G₀W₀@r²SCAN quasiparticle energies with their ground state, 2 runs (44 atoms, 1,492 bands, 100 eV screening cutoff): 55 s (4 k-points) and 4.0 min (8 k-points) on 16 vCPUs (Intel Xeon).", "G₀W₀@r²SCAN quasiparticle energies with their ground state (44 atoms, 2 k-points, 1,492 bands, 100 eV screening cutoff): 1.7 min on 4 vCPUs (Intel Xeon).", "G₀W₀@r²SCAN quasiparticle energies with their ground state, 2 runs (44 atoms, 2 k-points): 8.7 min (1,592 bands, 105 eV screening cutoff) and 28 min (2,957 bands, 165 eV screening cutoff) on 16 vCPUs (Intel Xeon).", "G₀W₀@r²SCAN quasiparticle energies with their ground state (44 atoms, 2 k-points, 5,669 bands, 260 eV screening cutoff): 52 min on 60 vCPUs (Intel Xeon).", "r²SCAN single point with band energies (44 atoms, 16 k-points, bands at 1 k-point): 35 s on 4 vCPUs (Intel Xeon).", "r²SCAN+SOC single point with band energies (44 atoms, 16 k-points, with a search for the band edges over many further k-points): 82 s on 16 vCPUs (Intel Xeon).", "Together these used 63 vCPU-hours."]}}